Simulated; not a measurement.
{"material": "RhSn on diamond(110)", "family": "contacts to diamond", "design": {"semiconductor": "diamond", "face": "(110)", "contact": "RhSn", "termination": null}, "name": "RhSn on diamond(110)", "semiconductor": "diamond", "semiconductor_face": "(110)", "contact": "RhSn", "contact_structure": "relaxed from COD 1538742", "contact_space_group": "P2_13", "spin": "none, so any magnetic order is left out", "terminating_element": null, "segregated_element": null, "method": "Periodic cells of alternating semiconductor and contact, each with two interfaces and its own orientation of the contact, which takes the strain. The learned potential PET-MAD chose each cell's endings and arrangement. Our DFT code then relaxed all but the semiconductor's middle in r²SCAN (PAW, 480 eV). A barrier joins r²SCAN's Fermi level to the bulk's HSE06 band edges through the electrostatic potential in that middle, with spin–orbit coupling in the valence edge. It and the interface energy are means of the cell's two interfaces. The interface energy is against the bulk semiconductor and the strained contact, whose strain energy is the learned potential's, at the chemical potentials given, which are in the middle of any range that is left free, and against the pure element for any added atoms. That with no reservoir has each cell at the potentials that favour it least, of those that the two crystals allow. A relaxation has settled once its forces are under 0.12 eV/Å and the next step promises under 0.03 eV, or once they are under 0.35 eV/Å and two steps have gained under 0.03 eV.", "check_against_measurements": {"summary": "This method failed its comparison with measurements on such contacts. Against published hole barriers of 38 contacts on bare or terminated diamond, it was 0.62 eV off (root mean square), and 0.31 eV too high on average. The difference between two contacts or terminations was 0.66 eV off, which ties with the 0.67 eV of predicting none. Compounds and interface energies are unchecked. That comparison came before terminated faces were made to keep their order, and a rerun of most of those cases was no better. The calculated gap is 5.30 eV, against a measured 5.47 (as quoted by Baumann and Nemanich, Journal of Applied Physics 83, 2072, 1998). So these values are this method's, and aren't known to be a real contact's.", "properties": {}}, "notes": ["every interface is clean and at 0 K; the search lets the outer 3 to 4 Å of each crystal mix, which for a reactive metal can take up most or all of the contact, as that may be only 11 Å thick", "the search is short and can miss the lowest arrangement, and the barriers have no image lowering or band bending", "the k-mesh is shifted to leave out the zone's centre, so states at a band's very edge aren't sampled; a negative barrier means that the Fermi level lies in the band, and its size is rough", "VASP supplied the band edges' small steps from the k-mesh to the true extrema, and the spin–orbit shift"], "electron_barrier_eV": 4.28, "hole_barrier_eV": 1.02, "hse06_band_gap_eV": 5.3, "interface_energy_J_per_m2": 4.43, "interface_energy_with_no_reservoir_J_per_m2": 4.54, "values_are": "means over the cells", "cells_without_a_result": 0, "barrier_standard_error_eV": 0.08, "barrier_standard_error_is": "from the 0.14 eV by which such a contact's cells usually scatter", "chemical_potentials_against_the_elements_eV": {"C": 0.0, "Rh": -0.52, "Sn": -0.52}, "cells": [{"contact_face": "(110)", "contact_strains_percent": [-2.3, -2.3], "area_angstrom2": 35.9, "formula": "C104Rh16Sn16", "electron_barrier_eV": 4.25, "hole_barrier_eV": 1.04, "interface_energy_J_per_m2": 4.24, "k_mesh": [6, 4, 1], "largest_force_eV_per_angstrom": 0.308, "relaxation_settled": true, "thickest_mixed_layer_angstrom": 0.0, "contact_atoms": 32, "contact_atoms_over_3.6_angstrom_from_the_semiconductors": 22, "structure_from_the_learned_potential": {"lattice_angstrom": [[5.035, 0.0, 0.0], [0.0, 7.121, 0.0], [1.251, 1.392, 32.3]], "species": ["Rh", "Sn", "Sn", "Sn", "Sn", "Rh", "Rh", "C", "C", "C", "C", "C", "C", "C", "C", "C", "C", "C", "C", "C", "C", "C", "C", "C", "C", "C", "C", "C", "C", "C", "C", "C", "C", "C", "C", "C", "C", "C", "C", "C", "C", "C", "C", "C", "C", "C", "C", "C", "C", "C", "C", "C", "C", "C", "C", "C", "C", "C", "C", "C", "C", "C", "C", "C", "C", "C", "C", "C", "C", "C", "C", "C", "C", "C", "C", "C", "C", "C", "C", "C", "C", "C", "C", "C", "C", "C", "C", "C", "C", "C", "C", "C", "C", "C", "C", "C", "C", "C", "C", "C", "C", "C", "C", "C", "C", "C", "C", "C", "C", "C", "C", "Rh", "Rh", "Sn", "Sn", "Sn", "Sn", "Rh", "Rh", "Rh", "Rh", "Sn", "Sn", "Sn", "Sn", "Rh", "Rh", "Rh", "Rh", "Sn", "Sn", "Sn", "Sn", "Rh", "Rh", "Rh"], "cartesian_positions_angstrom": [[1.93, 5.242, -10.848], [0.252, 2.839, -10.732], [4.554, 6.028, -10.302], [2.69, 3.586, -8.951], [2.356, 0.137, -8.906], [0.134, 4.197, -8.459], [4.929, 0.809, -8.438], [2.504, 6.144, -6.973], [2.517, 2.572, -6.948], [3.802, 5.361, -6.921], [1.216, 5.369, -6.902], [5.018, 6.237, -6.895], [1.214, 1.797, -6.883], [5.036, 2.667, -6.866], [3.808, 1.804, -6.865], [2.512, 7.108, -5.698], [2.511, 3.558, -5.706], [1.246, 0.867, -5.668], [3.781, 4.436, -5.683], [1.249, 4.443, -5.674], [3.776, 0.868, -5.664], [5.028, 0.005, -5.649], [5.038, 3.574, -5.644], [2.519, 6.228, -4.414], [2.518, 2.67, -4.415], [1.262, 1.784, -4.406], [3.773, 5.337, -4.409], [1.263, 5.339, -4.408], [5.036, 6.224, -4.401], [5.033, 2.668, -4.396], [3.772, 1.78, -4.406], [0.0, 0.0, -3.147], [3.777, 4.451, -3.147], [0.0, 3.561, -3.147], [3.777, 0.89, -3.147], [2.518, 0.0, -3.147], [1.259, 4.451, -3.147], [2.518, 3.561, -3.147], [1.259, 0.89, -3.147], [1.259, 1.78, -1.888], [0.0, 6.231, -1.888], [1.259, 5.341, -1.888], [0.0, 2.67, -1.888], [3.777, 1.78, -1.888], [2.518, 6.231, -1.888], [3.777, 5.341, -1.888], [2.518, 2.67, -1.888], [2.518, 3.561, -0.629], [1.259, 0.89, -0.629], [2.518, 0.0, -0.629], [1.259, 4.451, -0.629], [0.0, 3.561, -0.629], [3.777, 0.89, -0.629], [0.0, 0.0, -0.629], [3.777, 4.451, -0.629], [3.777, 5.341, 0.629], [2.518, 2.67, 0.629], [3.777, 1.78, 0.629], [2.518, 6.231, 0.629], [1.259, 5.341, 0.629], [0.0, 2.67, 0.629], [1.259, 1.78, 0.629], [0.0, 6.231, 0.629], [0.0, 0.0, 1.888], [3.777, 4.451, 1.888], [0.0, 3.561, 1.888], [3.777, 0.89, 1.888], [2.518, 0.0, 1.888], [1.259, 4.451, 1.888], [2.518, 3.561, 1.888], [1.259, 0.89, 1.888], [1.259, 1.78, 3.147], [0.0, 6.231, 3.147], [1.259, 5.341, 3.147], [0.0, 2.67, 3.147], [3.777, 1.78, 3.147], [2.518, 6.231, 3.147], [3.777, 5.341, 3.147], [2.518, 2.67, 3.147], [0.005, -0.001, 4.408], [2.522, 3.559, 4.407], [3.786, 0.895, 4.403], [2.528, 0.002, 4.409], [3.779, 4.454, 4.404], [1.265, 0.884, 4.407], [0.009, 3.57, 4.401], [1.27, 4.454, 4.41], [3.778, 5.339, 5.664], [2.517, 2.666, 5.66], [3.783, 1.781, 5.659], [0.003, 6.227, 5.664], [0.008, 2.676, 5.662], [2.517, 6.229, 5.67], [1.261, 5.339, 5.681], [1.26, 1.777, 5.669], [3.771, 4.437, 6.91], [3.774, 0.861, 6.897], [2.519, 3.572, 6.924], [5.03, 0.005, 6.931], [5.025, 3.578, 6.934], [2.519, 0.007, 6.941], [1.256, 4.455, 6.959], [1.257, 0.889, 6.959], [2.551, 2.638, 8.128], [3.779, 1.772, 8.119], [4.993, 2.645, 8.145], [3.764, 5.323, 8.157], [4.995, 6.196, 8.159], [2.55, 6.203, 8.174], [1.26, 1.869, 8.206], [1.25, 5.423, 8.229], [3.682, 3.645, 9.691], [3.903, 0.238, 9.713], [1.103, 4.302, 10.162], [1.423, 0.855, 10.206], [3.29, 5.533, 11.565], [4.02, 1.596, 11.994], [0.664, 6.318, 12.105], [1.549, 1.952, 12.894], [4.052, 3.804, 13.381], [3.082, 6.643, 13.975], [1.492, 4.414, 13.897], [0.571, 0.237, 14.648], [3.095, 2.009, 15.175], [4.01, 4.948, 15.864], [0.554, 2.755, 15.871], [1.552, 5.574, 16.586], [4.069, 0.258, 16.974], [3.072, 3.074, 17.689], [1.492, 0.882, 17.698], [0.578, 3.82, 18.386], [3.085, 5.59, 18.915], [4.007, 1.414, 19.661], [0.56, 6.306, 19.584], [1.531, 2.026, 20.179], [4.066, 3.876, 20.666]]}, "structure_relaxed_in_r2scan": {"lattice_angstrom": [[5.035, 0.0, 0.0], [0.0, 7.121, 0.0], [1.253, 1.419, 32.26]], "species": ["Rh", "Sn", "Sn", "Sn", "Sn", "Rh", "Rh", "C", "C", "C", "C", "C", "C", "C", "C", "C", "C", "C", "C", "C", "C", "C", "C", "C", "C", "C", "C", "C", "C", "C", "C", "C", "C", "C", "C", "C", "C", "C", "C", "C", "C", "C", "C", "C", "C", "C", "C", "C", "C", "C", "C", "C", "C", "C", "C", "C", "C", "C", "C", "C", "C", "C", "C", "C", "C", "C", "C", "C", "C", "C", "C", "C", "C", "C", "C", "C", "C", "C", "C", "C", "C", "C", "C", "C", "C", "C", "C", "C", "C", "C", "C", "C", "C", "C", "C", "C", "C", "C", "C", "C", "C", "C", "C", "C", "C", "C", "C", "C", "C", "C", "C", "Rh", "Rh", "Sn", "Sn", "Sn", "Sn", "Rh", "Rh", "Rh", "Rh", "Sn", "Sn", "Sn", "Sn", "Rh", "Rh", "Rh", "Rh", "Sn", "Sn", "Sn", "Sn", "Rh", "Rh", "Rh"], "cartesian_positions_angstrom": [[1.848, 5.2, -10.804], [0.284, 2.842, -10.72], [4.468, 6.012, -10.295], [2.727, 3.619, -8.902], [2.329, 0.133, -8.852], [0.166, 4.214, -8.415], [4.898, 0.848, -8.48], [2.516, 6.131, -6.961], [2.522, 2.575, -6.939], [3.82, 5.369, -6.905], [1.217, 5.378, -6.894], [5.029, 6.26, -6.889], [1.221, 1.809, -6.888], [5.045, 2.692, -6.867], [3.825, 1.819, -6.873], [2.522, 7.107, -5.696], [2.516, 3.556, -5.698], [1.252, 0.874, -5.678], [3.784, 4.445, -5.68], [1.25, 4.45, -5.673], [3.783, 0.884, -5.67], [5.03, 0.025, -5.651], [5.039, 3.586, -5.636], [2.516, 6.23, -4.412], [2.513, 2.668, -4.414], [1.257, 1.782, -4.406], [3.773, 5.343, -4.409], [1.259, 5.342, -4.406], [5.034, 6.232, -4.407], [5.031, 2.67, -4.402], [3.77, 1.783, -4.403], [0.0, 0.0, -3.147], [3.777, 4.451, -3.147], [0.0, 3.561, -3.147], [3.777, 0.89, -3.147], [2.518, 0.0, -3.147], [1.259, 4.451, -3.147], [2.518, 3.561, -3.147], [1.259, 0.89, -3.147], [1.259, 1.78, -1.888], [0.0, 6.231, -1.888], [1.259, 5.341, -1.888], [0.0, 2.67, -1.888], [3.777, 1.78, -1.888], [2.518, 6.231, -1.888], [3.777, 5.341, -1.888], [2.518, 2.67, -1.888], [2.518, 3.561, -0.629], [1.259, 0.89, -0.629], [2.518, 0.0, -0.629], [1.259, 4.451, -0.629], [0.0, 3.561, -0.629], [3.777, 0.89, -0.629], [0.0, 0.0, -0.629], [3.777, 4.451, -0.629], [3.777, 5.341, 0.629], [2.518, 2.67, 0.629], [3.777, 1.78, 0.629], [2.518, 6.231, 0.629], [1.259, 5.341, 0.629], [0.0, 2.67, 0.629], [1.259, 1.78, 0.629], [0.0, 6.231, 0.629], [0.0, 0.0, 1.888], [3.777, 4.451, 1.888], [0.0, 3.561, 1.888], [3.777, 0.89, 1.888], [2.518, 0.0, 1.888], [1.259, 4.451, 1.888], [2.518, 3.561, 1.888], [1.259, 0.89, 1.888], [1.259, 1.78, 3.147], [0.0, 6.231, 3.147], [1.259, 5.341, 3.147], [0.0, 2.67, 3.147], [3.777, 1.78, 3.147], [2.518, 6.231, 3.147], [3.777, 5.341, 3.147], [2.518, 2.67, 3.147], [0.003, -0.01, 4.41], [2.512, 3.554, 4.408], [3.782, 0.884, 4.398], [2.52, -0.003, 4.41], [3.772, 4.443, 4.401], [1.258, 0.881, 4.406], [-0.004, 3.554, 4.412], [1.255, 4.44, 4.404], [3.771, 5.335, 5.661], [2.507, 2.664, 5.664], [3.771, 1.777, 5.655], [-0.001, 6.222, 5.669], [0.001, 2.665, 5.672], [2.508, 6.223, 5.667], [1.253, 5.332, 5.672], [1.254, 1.771, 5.673], [3.765, 4.43, 6.916], [3.776, 0.864, 6.893], [2.515, 3.568, 6.927], [5.024, 0.006, 6.926], [5.022, 3.577, 6.94], [2.524, 0.007, 6.932], [1.253, 4.464, 6.962], [1.257, 0.89, 6.96], [2.566, 2.633, 8.131], [3.786, 1.757, 8.127], [4.997, 2.641, 8.149], [3.767, 5.319, 8.154], [4.99, 6.204, 8.149], [2.555, 6.21, 8.162], [1.263, 1.872, 8.2], [1.251, 5.443, 8.222], [3.639, 3.606, 9.737], [3.938, 0.236, 9.677], [1.07, 4.32, 10.113], [1.464, 0.832, 10.165], [3.206, 5.556, 11.56], [4.056, 1.605, 11.982], [0.586, 6.369, 12.067], [1.592, 1.985, 12.878], [4.05, 3.813, 13.33], [3.06, 6.648, 13.971], [1.474, 4.441, 13.889], [0.561, 0.26, 14.625], [3.085, 2.025, 15.159], [3.996, 4.963, 15.849], [0.528, 2.784, 15.85], [1.545, 5.594, 16.578], [4.063, 0.268, 16.947], [3.046, 3.078, 17.675], [1.478, 0.899, 17.676], [0.567, 3.837, 18.366], [3.079, 5.602, 18.9], [3.991, 1.422, 19.634], [0.542, 6.335, 19.554], [1.532, 2.051, 20.196], [4.109, 3.877, 20.648]]}}, {"contact_face": "(100)", "contact_strains_percent": [3.6, -2.3], "area_angstrom2": 53.8, "formula": "C168Rh20Sn19", "electron_barrier_eV": 4.18, "hole_barrier_eV": 1.12, "interface_energy_J_per_m2": 4.52, "k_mesh": [6, 4, 1], "largest_force_eV_per_angstrom": 0.139, "relaxation_settled": true, "thickest_mixed_layer_angstrom": 0.0, "contact_atoms": 39, "contact_atoms_over_3.6_angstrom_from_the_semiconductors": 25, "structure_from_the_learned_potential": {"lattice_angstrom": [[5.035, 0.0, 0.0], [0.0, 10.682, 0.0], [0.376, -1.89, 31.384]], "species": ["Rh", "Rh", "Sn", "Sn", "Rh", "Sn", "Sn", "Sn", "Rh", "Sn", "Rh", "Rh", "Rh", "C", "C", "C", "C", "C", "C", "C", "C", "C", "C", "C", "C", "C", "C", "C", "C", "C", "C", "C", "C", "C", "C", "C", "C", "C", "C", "C", "C", "C", "C", "C", "C", "C", "C", "C", "C", "C", "C", "C", "C", "C", "C", "C", "C", "C", "C", "C", "C", "C", "C", "C", "C", "C", "C", "C", "C", "C", "C", "C", "C", "C", "C", "C", "C", "C", "C", "C", "C", "C", "C", "C", "C", "C", "C", "C", "C", "C", "C", "C", "C", "C", "C", "C", "C", "C", "C", "C", "C", "C", "C", "C", "C", "C", "C", "C", "C", "C", "C", "C", "C", "C", "C", "C", "C", "C", "C", "C", "C", "C", "C", "C", "C", "C", "C", "C", "C", "C", "C", "C", "C", "C", "C", "C", "C", "C", "C", "C", "C", "C", "C", "C", "C", "C", "C", "C", "C", "C", "C", "C", "C", "C", "C", "C", "C", "C", "C", "C", "C", "C", "C", "C", "C", "C", "C", "C", "C", "C", "C", "C", "C", "C", "C", "C", "C", "C", "C", "C", "C", "Rh", "Rh", "Sn", "Sn", "Sn", "Rh", "Rh", "Sn", "Sn", "Rh", "Sn", "Sn", "Rh", "Rh", "Rh", "Rh", "Sn", "Sn", "Sn", "Sn", "Rh", "Rh", "Rh", "Rh", "Sn", "Sn"], "cartesian_positions_angstrom": [[3.654, 3.348, -13.429], [3.644, 8.601, -13.164], [4.42, 0.676, -13.108], [4.372, 5.872, -12.925], [1.275, 7.241, -11.938], [1.841, 0.552, -11.334], [3.768, 3.071, -10.846], [4.776, 8.718, -10.65], [4.366, 0.558, -10.198], [2.509, 6.076, -10.086], [2.373, 9.195, -9.725], [4.999, 5.412, -9.726], [1.206, 2.55, -9.621], [5.037, 7.138, -8.233], [2.481, 3.619, -8.191], [3.826, 4.378, -8.179], [1.292, 7.96, -8.162], [2.495, 0.015, -8.169], [3.749, 7.957, -8.156], [2.522, 7.124, -8.143], [3.77, 0.808, -8.14], [1.258, 0.911, -8.151], [-0.007, 0.107, -8.135], [1.226, 4.442, -8.109], [0.042, 3.556, -8.07], [0.013, 9.762, -6.97], [3.762, 1.808, -6.953], [3.779, 8.908, -6.955], [2.514, 2.685, -6.937], [1.266, 8.898, -6.944], [3.786, 5.336, -6.932], [2.513, 9.781, -6.929], [5.035, 6.235, -6.93], [2.521, 6.204, -6.917], [1.255, 5.371, -6.91], [5.038, 2.64, -6.896], [1.267, 1.791, -6.897], [3.768, 0.887, -5.677], [2.517, 3.568, -5.664], [5.029, 0.001, -5.68], [3.781, 8.014, -5.667], [5.032, 7.125, -5.668], [3.778, 4.446, -5.66], [1.257, 8.003, -5.67], [2.526, 7.119, -5.667], [1.252, 4.451, -5.654], [2.515, 10.677, -5.663], [1.259, 0.883, -5.655], [-0.004, 3.554, -5.646], [3.773, 8.904, -4.408], [-0.003, 9.792, -4.412], [3.777, 1.78, -4.408], [2.521, 6.232, -4.402], [2.518, 2.672, -4.409], [0.001, 6.232, -4.405], [1.257, 8.9, -4.411], [1.26, 5.343, -4.401], [3.78, 5.343, -4.408], [2.516, 9.792, -4.407], [5.037, 2.669, -4.394], [1.261, 1.779, -4.398], [0.0, 7.121, -3.147], [3.777, 4.451, -3.147], [0.0, 0.0, -3.147], [3.777, 8.011, -3.147], [0.0, 3.561, -3.147], [3.777, 0.89, -3.147], [2.518, 7.121, -3.147], [1.259, 4.451, -3.147], [2.518, 0.0, -3.147], [1.259, 8.011, -3.147], [2.518, 3.561, -3.147], [1.259, 0.89, -3.147], [1.259, 8.902, -1.888], [0.0, 6.231, -1.888], [1.259, 1.78, -1.888], [0.0, 9.792, -1.888], [1.259, 5.341, -1.888], [0.0, 2.67, -1.888], [3.777, 8.902, -1.888], [2.518, 6.231, -1.888], [3.777, 1.78, -1.888], [2.518, 9.792, -1.888], [3.777, 5.341, -1.888], [2.518, 2.67, -1.888], [2.518, 0.0, -0.629], [1.259, 8.011, -0.629], [2.518, 3.561, -0.629], [1.259, 0.89, -0.629], [2.518, 7.121, -0.629], [1.259, 4.451, -0.629], [0.0, 0.0, -0.629], [3.777, 8.011, -0.629], [0.0, 3.561, -0.629], [3.777, 0.89, -0.629], [0.0, 7.121, -0.629], [3.777, 4.451, -0.629], [3.777, 1.78, 0.629], [2.518, 9.792, 0.629], [3.777, 5.341, 0.629], [2.518, 2.67, 0.629], [3.777, 8.902, 0.629], [2.518, 6.231, 0.629], [1.259, 1.78, 0.629], [0.0, 9.792, 0.629], [1.259, 5.341, 0.629], [0.0, 2.67, 0.629], [1.259, 8.902, 0.629], [0.0, 6.231, 0.629], [0.0, 3.561, 1.888], [3.777, 0.89, 1.888], [0.0, 7.121, 1.888], [3.777, 4.451, 1.888], [0.0, 0.0, 1.888], [3.777, 8.011, 1.888], [2.518, 3.561, 1.888], [1.259, 0.89, 1.888], [2.518, 7.121, 1.888], [1.259, 4.451, 1.888], [2.518, 0.0, 1.888], [1.259, 8.011, 1.888], [1.259, 5.341, 3.147], [0.0, 2.67, 3.147], [1.259, 8.902, 3.147], [0.0, 6.231, 3.147], [1.259, 1.78, 3.147], [0.0, 9.792, 3.147], [3.777, 5.341, 3.147], [2.518, 2.67, 3.147], [3.777, 8.902, 3.147], [2.518, 6.231, 3.147], [3.777, 1.78, 3.147], [2.518, 9.792, 3.147], [3.77, 0.891, 4.402], [2.513, -0.003, 4.403], [2.518, 7.116, 4.405], [1.254, 0.892, 4.398], [-0.008, 0.004, 4.397], [1.253, 8.001, 4.396], [1.258, 4.45, 4.411], [3.777, 8.004, 4.405], [-0.005, 7.11, 4.413], [2.516, 3.56, 4.408], [-0.003, 3.564, 4.418], [3.774, 4.448, 4.412], [0.0, 9.792, 5.645], [2.509, 9.782, 5.653], [3.779, 8.907, 5.657], [1.25, 8.896, 5.642], [1.248, 1.788, 5.658], [2.516, 2.667, 5.661], [3.777, 1.784, 5.662], [2.518, 6.228, 5.67], [1.257, 5.333, 5.68], [-0.006, 6.22, 5.686], [5.028, 2.679, 5.69], [3.774, 5.338, 5.679], [1.255, 0.881, 6.892], [1.254, 8.0, 6.892], [0.006, 0.012, 6.898], [2.502, 0.007, 6.9], [2.518, 7.163, 6.914], [2.522, 3.554, 6.927], [3.773, 0.866, 6.924], [3.778, 8.032, 6.944], [0.0, 7.134, 6.945], [1.267, 4.425, 6.956], [3.777, 4.462, 6.978], [0.002, 3.576, 7.005], [2.499, 6.26, 8.126], [1.251, 8.902, 8.127], [2.474, 9.764, 8.116], [0.034, 9.782, 8.119], [3.776, 1.798, 8.127], [2.519, 2.588, 8.142], [1.258, 1.746, 8.161], [1.307, 5.375, 8.165], [3.773, 9.014, 8.18], [0.057, 6.188, 8.208], [3.763, 5.431, 8.242], [0.001, 2.572, 8.239], [1.293, 0.188, 9.647], [1.248, 7.41, 9.677], [2.579, 4.088, 9.729], [3.782, 7.955, 10.121], [3.802, 0.674, 10.222], [0.066, 2.922, 10.546], [2.556, 9.411, 11.98], [1.582, 6.624, 12.176], [1.52, 1.402, 12.121], [2.446, 4.075, 12.285], [4.922, 4.122, 12.997], [5.019, 9.379, 12.926], [4.007, 6.854, 13.288], [3.984, 1.444, 13.07], [1.484, 5.696, 14.703], [1.477, 0.284, 14.575], [2.424, 8.429, 14.732], [2.43, 3.016, 14.727], [4.088, 5.704, 15.704], [4.053, 0.362, 15.525], [-0.042, 8.391, 15.762], [-0.04, 3.03, 15.619], [2.501, 4.092, 17.112], [2.353, 9.559, 17.294], [1.54, 6.827, 17.321], [1.518, 1.482, 17.347]]}, "structure_relaxed_in_r2scan": {"lattice_angstrom": [[5.035, 0.0, 0.0], [0.0, 10.682, 0.0], [0.428, -1.877, 31.32]], "species": ["Rh", "Rh", "Sn", "Sn", "Rh", "Sn", "Sn", "Sn", "Rh", "Sn", "Rh", "Rh", "Rh", "C", "C", "C", "C", "C", "C", "C", "C", "C", "C", "C", "C", "C", "C", "C", "C", "C", "C", "C", "C", "C", "C", "C", "C", "C", "C", "C", "C", "C", "C", "C", "C", "C", "C", "C", "C", "C", "C", "C", "C", "C", "C", "C", "C", "C", "C", "C", "C", "C", "C", "C", "C", "C", "C", "C", "C", "C", "C", "C", "C", "C", "C", "C", "C", "C", "C", "C", "C", "C", "C", "C", "C", "C", "C", "C", "C", "C", "C", "C", "C", "C", "C", "C", "C", "C", "C", "C", "C", "C", "C", "C", "C", "C", "C", "C", "C", "C", "C", "C", "C", "C", "C", "C", "C", "C", "C", "C", "C", "C", "C", "C", "C", "C", "C", "C", "C", "C", "C", "C", "C", "C", "C", "C", "C", "C", "C", "C", "C", "C", "C", "C", "C", "C", "C", "C", "C", "C", "C", "C", "C", "C", "C", "C", "C", "C", "C", "C", "C", "C", "C", "C", "C", "C", "C", "C", "C", "C", "C", "C", "C", "C", "C", "C", "C", "C", "C", "C", "C", "Rh", "Rh", "Sn", "Sn", "Sn", "Rh", "Rh", "Sn", "Sn", "Rh", "Sn", "Sn", "Rh", "Rh", "Rh", "Rh", "Sn", "Sn", "Sn", "Sn", "Rh", "Rh", "Rh", "Rh", "Sn", "Sn"], "cartesian_positions_angstrom": [[3.548, 3.484, -13.36], [3.593, 8.76, -13.072], [4.403, 0.787, -13.085], [4.17, 5.989, -12.689], [1.284, 7.203, -11.954], [1.828, 0.485, -11.3], [3.83, 3.096, -10.781], [4.892, 8.706, -10.55], [4.299, 0.578, -10.158], [2.387, 6.006, -10.013], [2.432, 9.071, -9.694], [4.879, 5.446, -9.786], [1.278, 2.5, -9.616], [5.006, 7.153, -8.227], [2.496, 3.602, -8.18], [3.839, 4.38, -8.192], [1.264, 7.992, -8.148], [2.5, -0.007, -8.156], [3.724, 7.98, -8.14], [2.494, 7.161, -8.128], [3.774, 0.805, -8.12], [1.274, 0.908, -8.149], [-0.002, 0.105, -8.127], [1.254, 4.446, -8.119], [0.066, 3.552, -8.096], [-0.001, 9.769, -6.97], [3.772, 1.809, -6.961], [3.764, 8.912, -6.938], [2.524, 2.686, -6.932], [1.244, 8.901, -6.928], [3.79, 5.334, -6.942], [2.498, 9.78, -6.916], [5.028, 6.243, -6.936], [2.52, 6.207, -6.921], [1.253, 5.38, -6.925], [5.057, 2.641, -6.908], [1.282, 1.784, -6.897], [3.774, 0.882, -5.681], [2.522, 3.567, -5.665], [5.033, -0.0, -5.68], [3.776, 8.009, -5.666], [5.03, 7.122, -5.665], [3.783, 4.445, -5.668], [1.253, 8.004, -5.666], [2.521, 7.117, -5.664], [1.258, 4.45, -5.664], [2.514, 10.675, -5.657], [1.264, 0.883, -5.656], [0.003, 3.555, -5.653], [3.775, 8.9, -4.408], [-0.002, 9.787, -4.412], [3.776, 1.778, -4.415], [2.519, 6.228, -4.403], [2.518, 2.669, -4.406], [-0.002, 6.228, -4.404], [1.258, 8.898, -4.409], [1.259, 5.341, -4.407], [3.778, 5.339, -4.409], [2.519, 9.788, -4.401], [5.036, 2.666, -4.4], [1.259, 1.777, -4.402], [0.0, 7.121, -3.147], [3.777, 4.451, -3.147], [0.0, 0.0, -3.147], [3.777, 8.011, -3.147], [0.0, 3.561, -3.147], [3.777, 0.89, -3.147], [2.518, 7.121, -3.147], [1.259, 4.451, -3.147], [2.518, 0.0, -3.147], [1.259, 8.011, -3.147], [2.518, 3.561, -3.147], [1.259, 0.89, -3.147], [1.259, 8.902, -1.888], [0.0, 6.231, -1.888], [1.259, 1.78, -1.888], [0.0, 9.792, -1.888], [1.259, 5.341, -1.888], [0.0, 2.67, -1.888], [3.777, 8.902, -1.888], [2.518, 6.231, -1.888], [3.777, 1.78, -1.888], [2.518, 9.792, -1.888], [3.777, 5.341, -1.888], [2.518, 2.67, -1.888], [2.518, 0.0, -0.629], [1.259, 8.011, -0.629], [2.518, 3.561, -0.629], [1.259, 0.89, -0.629], [2.518, 7.121, -0.629], [1.259, 4.451, -0.629], [0.0, 0.0, -0.629], [3.777, 8.011, -0.629], [0.0, 3.561, -0.629], [3.777, 0.89, -0.629], [0.0, 7.121, -0.629], [3.777, 4.451, -0.629], [3.777, 1.78, 0.629], [2.518, 9.792, 0.629], [3.777, 5.341, 0.629], [2.518, 2.67, 0.629], [3.777, 8.902, 0.629], [2.518, 6.231, 0.629], [1.259, 1.78, 0.629], [0.0, 9.792, 0.629], [1.259, 5.341, 0.629], [0.0, 2.67, 0.629], [1.259, 8.902, 0.629], [0.0, 6.231, 0.629], [0.0, 3.561, 1.888], [3.777, 0.89, 1.888], [0.0, 7.121, 1.888], [3.777, 4.451, 1.888], [0.0, 0.0, 1.888], [3.777, 8.011, 1.888], [2.518, 3.561, 1.888], [1.259, 0.89, 1.888], [2.518, 7.121, 1.888], [1.259, 4.451, 1.888], [2.518, 0.0, 1.888], [1.259, 8.011, 1.888], [1.259, 5.341, 3.147], [0.0, 2.67, 3.147], [1.259, 8.902, 3.147], [0.0, 6.231, 3.147], [1.259, 1.78, 3.147], [0.0, 9.792, 3.147], [3.777, 5.341, 3.147], [2.518, 2.67, 3.147], [3.777, 8.902, 3.147], [2.518, 6.231, 3.147], [3.777, 1.78, 3.147], [2.518, 9.792, 3.147], [3.778, 0.892, 4.405], [2.516, 0.006, 4.4], [2.518, 7.122, 4.402], [1.257, 0.898, 4.404], [0.001, 0.006, 4.4], [1.258, 8.011, 4.402], [1.258, 4.451, 4.416], [3.777, 8.011, 4.409], [-0.0, 7.121, 4.405], [2.519, 3.564, 4.407], [-0.001, 3.564, 4.417], [3.777, 4.452, 4.413], [0.002, 9.795, 5.65], [2.517, 9.791, 5.65], [3.779, 8.912, 5.666], [1.255, 8.907, 5.648], [1.259, 1.788, 5.666], [2.521, 2.671, 5.662], [3.776, 1.779, 5.669], [2.523, 6.234, 5.664], [1.258, 5.346, 5.679], [-0.007, 6.229, 5.672], [5.032, 2.668, 5.686], [3.778, 5.338, 5.676], [1.265, 0.881, 6.902], [1.25, 8.0, 6.893], [0.019, 0.004, 6.914], [2.508, 0.0, 6.911], [2.513, 7.166, 6.91], [2.52, 3.546, 6.938], [3.779, 0.86, 6.928], [3.777, 8.041, 6.944], [-0.007, 7.142, 6.929], [1.261, 4.402, 6.964], [3.776, 4.45, 6.958], [0.006, 3.555, 6.989], [2.475, 6.249, 8.105], [1.259, 8.888, 8.134], [2.478, 9.762, 8.132], [0.048, 9.784, 8.141], [3.782, 1.788, 8.131], [2.538, 2.602, 8.156], [1.278, 1.741, 8.178], [1.257, 5.423, 8.079], [3.778, 9.016, 8.198], [0.024, 6.2, 8.162], [3.742, 5.423, 8.187], [0.02, 2.572, 8.238], [1.354, 0.152, 9.663], [1.25, 7.248, 9.669], [2.972, 4.067, 9.796], [3.793, 7.929, 10.121], [3.908, 0.76, 10.204], [0.342, 3.108, 10.361], [2.506, 9.364, 11.964], [1.518, 6.763, 12.233], [1.508, 1.459, 12.067], [2.36, 4.267, 12.261], [4.854, 4.184, 12.959], [4.965, 9.434, 12.928], [4.012, 6.887, 13.298], [3.954, 1.548, 13.042], [1.49, 5.746, 14.718], [1.432, 0.344, 14.492], [2.417, 8.494, 14.737], [2.395, 3.076, 14.663], [4.104, 5.781, 15.731], [4.029, 0.464, 15.516], [-0.048, 8.46, 15.759], [-0.053, 3.09, 15.598], [2.501, 4.159, 17.034], [2.379, 9.666, 17.207], [1.552, 6.91, 17.311], [1.467, 1.575, 17.38]]}}, {"contact_face": "(100)", "contact_strains_percent": [3.6, -2.3], "area_angstrom2": 53.8, "formula": "C180Rh26Sn23", "electron_barrier_eV": 4.4, "hole_barrier_eV": 0.9, "interface_energy_J_per_m2": 4.54, "k_mesh": [4, 4, 1], "largest_force_eV_per_angstrom": 0.231, "relaxation_settled": true, "thickest_mixed_layer_angstrom": 0.0, "contact_atoms": 49, "contact_atoms_over_3.6_angstrom_from_the_semiconductors": 35, "structure_from_the_learned_potential": {"lattice_angstrom": [[0.0, 7.121, 0.0], [-7.553, 0.0, 0.0], [0.169, 3.019, 35.495]], "species": ["Rh", "Rh", "Sn", "Sn", "Rh", "Sn", "Rh", "Sn", "Sn", "Sn", "Rh", "Rh", "Rh", "Rh", "C", "C", "C", "C", "C", "C", "C", "C", "C", "C", "C", "C", "C", "C", "C", "C", "C", "C", "C", "C", "C", "C", "C", "C", "C", "C", "C", "C", "C", "C", "C", "C", "C", "C", "C", "C", "C", "C", "C", "C", "C", "C", "C", "C", "C", "C", "C", "C", "C", "C", "C", "C", "C", "C", "C", "C", "C", "C", "C", "C", "C", "C", "C", "C", "C", "C", "C", "C", "C", "C", "C", "C", "C", "C", "C", "C", "C", "C", "C", "C", "C", "C", "C", "C", "C", "C", "C", "C", "C", "C", "C", "C", "C", "C", "C", "C", "C", "C", "C", "C", "C", "C", "C", "C", "C", "C", "C", "C", "C", "C", "C", "C", "C", "C", "C", "C", "C", "C", "C", "C", "C", "C", "C", "C", "C", "C", "C", "C", "C", "C", "C", "C", "C", "C", "C", "C", "C", "C", "C", "C", "C", "C", "C", "C", "C", "C", "C", "C", "C", "C", "C", "C", "C", "C", "C", "C", "C", "C", "C", "C", "C", "C", "C", "C", "C", "C", "C", "C", "C", "C", "C", "C", "C", "C", "C", "C", "C", "C", "C", "C", "Rh", "Rh", "Rh", "Sn", "Sn", "Rh", "Sn", "Sn", "Sn", "Rh", "Rh", "Rh", "Rh", "Sn", "Sn", "Sn", "Sn", "Rh", "Rh", "Rh", "Rh", "Sn", "Sn", "Sn", "Sn", "Rh", "Rh", "Rh", "Rh", "Sn", "Sn", "Sn", "Sn", "Rh", "Rh"], "cartesian_positions_angstrom": [[-1.948, 0.715, -14.15], [-5.689, 4.313, -14.071], [-0.825, 3.129, -13.814], [-4.612, 6.708, -13.84], [-6.407, 1.498, -13.241], [-3.862, 2.465, -13.156], [-2.642, 4.988, -13.145], [-0.152, 6.159, -13.059], [-2.563, 7.008, -11.422], [-6.219, 4.276, -11.368], [-1.116, 3.73, -10.974], [-4.899, 0.802, -10.962], [-0.144, 0.742, -10.967], [-3.813, 3.727, -10.887], [-6.294, 5.464, -9.464], [-0.026, 6.254, -9.461], [-5.018, 6.262, -9.461], [-6.301, 1.856, -9.455], [-2.532, 2.589, -9.448], [-1.247, 5.319, -9.449], [-3.79, 5.332, -9.433], [-2.518, 6.111, -9.422], [-0.039, 2.673, -9.411], [-1.231, 1.779, -9.407], [-3.819, 1.77, -9.384], [-5.001, 2.672, -9.385], [-6.296, 4.477, -8.211], [-2.522, 3.553, -8.195], [-2.522, 7.097, -8.201], [-6.299, 0.895, -8.204], [-0.011, 0.012, -8.186], [-5.034, 0.012, -8.186], [-1.252, 4.437, -8.185], [-1.272, 0.862, -8.177], [0.002, 3.587, -8.183], [-3.776, 0.858, -8.168], [-3.786, 4.444, -8.173], [-5.043, 3.592, -8.168], [-6.295, 5.354, -6.932], [-7.554, 6.232, -6.928], [-2.516, 2.666, -6.926], [-5.037, 6.236, -6.923], [-1.258, 1.778, -6.922], [-3.775, 1.78, -6.919], [-6.302, 1.782, -6.928], [-7.551, 2.679, -6.92], [-5.045, 2.67, -6.917], [-2.519, 6.226, -6.918], [-1.264, 5.341, -6.924], [-3.777, 5.341, -6.919], [-6.289, 4.452, -5.671], [-7.553, 0.001, -5.667], [-2.52, 0.006, -5.661], [-1.257, 0.892, -5.661], [-2.518, 3.558, -5.664], [-6.296, 0.893, -5.663], [-1.259, 4.45, -5.664], [-3.782, 0.892, -5.663], [-5.033, 3.558, -5.66], [-5.04, 7.122, -5.661], [-3.776, 4.454, -5.658], [-7.55, 3.564, -5.66], [-1.257, 5.342, -4.405], [-2.515, 6.232, -4.405], [-6.298, 5.342, -4.408], [-7.553, 6.234, -4.406], [-2.521, 2.669, -4.403], [-1.263, 1.782, -4.402], [-6.294, 1.784, -4.402], [-5.033, 2.668, -4.402], [-5.04, 6.23, -4.404], [-3.777, 5.346, -4.4], [-7.555, 2.669, -4.404], [-3.776, 1.777, -4.402], [0.0, 0.0, -3.147], [-1.259, 4.451, -3.147], [0.0, 3.561, -3.147], [-1.259, 0.89, -3.147], [-5.036, 0.0, -3.147], [-6.294, 4.451, -3.147], [-5.036, 3.561, -3.147], [-6.294, 0.89, -3.147], [-2.518, 0.0, -3.147], [-3.777, 4.451, -3.147], [-2.518, 3.561, -3.147], [-3.777, 0.89, -3.147], [-6.294, 1.78, -1.888], [0.0, 6.231, -1.888], [-6.294, 5.341, -1.888], [0.0, 2.67, -1.888], [-3.777, 1.78, -1.888], [-5.036, 6.231, -1.888], [-3.777, 5.341, -1.888], [-5.036, 2.67, -1.888], [-1.259, 1.78, -1.888], [-2.518, 6.231, -1.888], [-1.259, 5.341, -1.888], [-2.518, 2.67, -1.888], [-5.036, 3.561, -0.629], [-6.294, 0.89, -0.629], [-5.036, 0.0, -0.629], [-6.294, 4.451, -0.629], [-2.518, 3.561, -0.629], [-3.777, 0.89, -0.629], [-2.518, 0.0, -0.629], [-3.777, 4.451, -0.629], [0.0, 3.561, -0.629], [-1.259, 0.89, -0.629], [0.0, 0.0, -0.629], [-1.259, 4.451, -0.629], [-3.777, 5.341, 0.629], [-5.036, 2.67, 0.629], [-3.777, 1.78, 0.629], [-5.036, 6.231, 0.629], [-1.259, 5.341, 0.629], [-2.518, 2.67, 0.629], [-1.259, 1.78, 0.629], [-2.518, 6.231, 0.629], [-6.294, 5.341, 0.629], [-7.553, 2.67, 0.629], [-6.294, 1.78, 0.629], [-7.553, 6.231, 0.629], [-2.518, 0.0, 1.888], [-3.777, 4.451, 1.888], [-2.518, 3.561, 1.888], [-3.777, 0.89, 1.888], [0.0, 0.0, 1.888], [-1.259, 4.451, 1.888], [0.0, 3.561, 1.888], [-1.259, 0.89, 1.888], [-5.036, 0.0, 1.888], [-6.294, 4.451, 1.888], [-5.036, 3.561, 1.888], [-6.294, 0.89, 1.888], [-1.259, 1.78, 3.147], [-2.518, 6.231, 3.147], [-1.259, 5.341, 3.147], [-2.518, 2.67, 3.147], [-6.294, 1.78, 3.147], [-7.553, 6.231, 3.147], [-6.294, 5.341, 3.147], [-7.553, 2.67, 3.147], [-3.777, 1.78, 3.147], [-5.036, 6.231, 3.147], [-3.777, 5.341, 3.147], [-5.036, 2.67, 3.147], [-1.261, 0.888, 4.398], [-2.518, 3.562, 4.401], [-2.522, 0.0, 4.406], [-1.259, 4.453, 4.4], [-7.551, 3.564, 4.398], [-5.034, 3.557, 4.408], [-3.78, 4.452, 4.403], [-6.287, 4.453, 4.406], [-7.551, 7.126, 4.401], [-6.296, 0.891, 4.413], [-3.777, 0.89, 4.412], [-5.036, 0.006, 4.413], [-1.26, 1.77, 5.65], [-2.51, 2.668, 5.658], [-1.258, 5.353, 5.658], [-0.006, 2.676, 5.656], [-2.525, 6.232, 5.666], [-3.781, 5.34, 5.659], [-6.303, 1.786, 5.677], [-7.549, 6.241, 5.663], [-6.296, 5.35, 5.665], [-5.041, 2.663, 5.679], [-3.772, 1.784, 5.678], [-5.037, 6.238, 5.673], [-0.008, 3.605, 6.898], [-1.255, 0.845, 6.906], [-1.259, 4.467, 6.908], [-2.5, 3.576, 6.915], [-3.783, 4.407, 6.909], [-6.298, 4.438, 6.922], [-5.045, 3.55, 6.942], [-7.548, 7.118, 6.943], [-2.527, 7.111, 6.94], [-3.769, 0.924, 6.974], [-6.305, 0.918, 6.983], [-5.038, 0.078, 6.997], [-5.045, 6.129, 8.05], [-1.221, 1.801, 8.07], [-3.829, 5.339, 8.091], [-0.036, 2.684, 8.097], [-6.276, 5.395, 8.131], [-2.439, 2.666, 8.145], [-2.554, 6.133, 8.184], [-1.264, 5.313, 8.208], [-0.011, 6.213, 8.215], [-6.342, 1.889, 8.233], [-3.728, 1.878, 8.248], [-5.031, 2.71, 8.282], [-1.152, 3.643, 9.621], [-5.006, 4.561, 9.69], [-0.193, 0.83, 9.693], [-2.992, 0.43, 9.785], [-0.342, 5.775, 11.089], [-5.399, 0.068, 11.249], [-4.524, 2.55, 11.297], [-7.538, 2.052, 11.998], [-3.635, 5.439, 12.036], [-2.48, 1.03, 12.25], [-6.201, 4.395, 12.404], [-5.169, 1.942, 13.806], [-1.439, 5.542, 13.637], [-6.331, 6.682, 13.76], [-2.534, 3.123, 13.837], [-3.228, 0.141, 14.706], [-7.003, 3.685, 14.772], [-0.676, 1.195, 14.754], [-4.414, 4.755, 14.81], [-5.569, 0.125, 16.282], [-1.746, 3.714, 16.298], [-0.642, 6.143, 16.349], [-4.426, 2.565, 16.375], [-7.521, 1.924, 17.297], [-3.741, 5.521, 17.287], [-6.298, 4.476, 17.335], [-2.512, 0.917, 17.327], [-5.215, 1.967, 18.844], [-1.427, 5.541, 18.843], [-6.34, 6.646, 18.969], [-2.563, 3.089, 18.926], [-3.216, 0.189, 19.828], [-7.004, 3.739, 19.819], [-0.64, 1.203, 19.942], [-4.425, 4.782, 19.86]]}, "structure_relaxed_in_r2scan": {"lattice_angstrom": [[0.0, 7.121, 0.0], [-7.553, 0.0, 0.0], [0.314, 2.965, 35.406]], "species": ["Rh", "Rh", "Sn", "Sn", "Rh", "Sn", "Rh", "Sn", "Sn", "Sn", "Rh", "Rh", "Rh", "Rh", "C", "C", "C", "C", "C", "C", "C", "C", "C", "C", "C", "C", "C", "C", "C", "C", "C", "C", "C", "C", "C", "C", "C", "C", "C", "C", "C", "C", "C", "C", "C", "C", "C", "C", "C", "C", "C", "C", "C", "C", "C", "C", "C", "C", "C", "C", "C", "C", "C", "C", "C", "C", "C", "C", "C", "C", "C", "C", "C", "C", "C", "C", "C", "C", "C", "C", "C", "C", "C", "C", "C", "C", "C", "C", "C", "C", "C", "C", "C", "C", "C", "C", "C", "C", "C", "C", "C", "C", "C", "C", "C", "C", "C", "C", "C", "C", "C", "C", "C", "C", "C", "C", "C", "C", "C", "C", "C", "C", "C", "C", "C", "C", "C", "C", "C", "C", "C", "C", "C", "C", "C", "C", "C", "C", "C", "C", "C", "C", "C", "C", "C", "C", "C", "C", "C", "C", "C", "C", "C", "C", "C", "C", "C", "C", "C", "C", "C", "C", "C", "C", "C", "C", "C", "C", "C", "C", "C", "C", "C", "C", "C", "C", "C", "C", "C", "C", "C", "C", "C", "C", "C", "C", "C", "C", "C", "C", "C", "C", "C", "C", "Rh", "Rh", "Rh", "Sn", "Sn", "Rh", "Sn", "Sn", "Sn", "Rh", "Rh", "Rh", "Rh", "Sn", "Sn", "Sn", "Sn", "Rh", "Rh", "Rh", "Rh", "Sn", "Sn", "Sn", "Sn", "Rh", "Rh", "Rh", "Rh", "Sn", "Sn", "Sn", "Sn", "Rh", "Rh"], "cartesian_positions_angstrom": [[-1.98, 0.73, -14.086], [-5.766, 4.313, -14.025], [-0.878, 3.16, -13.796], [-4.692, 6.715, -13.846], [-6.466, 1.491, -13.184], [-3.913, 2.472, -13.131], [-2.713, 5.048, -13.17], [-0.2, 6.113, -13.022], [-2.592, 7.048, -11.391], [-6.127, 4.228, -11.323], [-1.022, 3.79, -11.03], [-4.964, 0.741, -10.967], [-0.15, 0.726, -10.955], [-3.705, 3.746, -10.89], [-6.277, 5.471, -9.457], [-0.011, 6.254, -9.459], [-5.007, 6.259, -9.448], [-6.294, 1.835, -9.449], [-2.557, 2.601, -9.438], [-1.228, 5.32, -9.447], [-3.775, 5.339, -9.42], [-2.507, 6.111, -9.41], [-0.041, 2.682, -9.433], [-1.244, 1.796, -9.426], [-3.823, 1.767, -9.384], [-4.999, 2.673, -9.393], [-6.291, 4.476, -8.214], [-2.521, 3.55, -8.194], [-2.512, 7.105, -8.201], [-6.296, 0.903, -8.196], [-0.004, 0.013, -8.19], [-5.033, 0.01, -8.179], [-1.249, 4.438, -8.19], [-1.265, 0.876, -8.188], [0.007, 3.584, -8.189], [-3.778, 0.856, -8.175], [-3.78, 4.442, -8.171], [-5.039, 3.59, -8.175], [-6.298, 5.348, -6.93], [-7.553, 6.235, -6.928], [-2.52, 2.666, -6.926], [-5.04, 6.23, -6.926], [-1.265, 1.781, -6.925], [-3.773, 1.773, -6.918], [-6.293, 1.784, -6.923], [-7.548, 2.668, -6.933], [-5.036, 2.671, -6.923], [-2.514, 6.219, -6.926], [-1.256, 5.336, -6.924], [-3.777, 5.341, -6.918], [-6.297, 4.447, -5.671], [-7.557, -0.004, -5.662], [-2.516, -0.005, -5.669], [-1.26, 0.887, -5.666], [-2.516, 3.556, -5.663], [-6.296, 0.884, -5.667], [-1.257, 4.447, -5.664], [-3.776, 0.885, -5.66], [-5.037, 3.557, -5.663], [-5.036, 7.118, -5.664], [-3.777, 4.444, -5.664], [-7.554, 3.556, -5.67], [-1.262, 5.34, -4.407], [-2.52, 6.229, -4.405], [-6.292, 5.34, -4.409], [-7.553, 6.227, -4.404], [-2.516, 2.667, -4.404], [-1.256, 1.779, -4.407], [-6.296, 1.776, -4.409], [-5.039, 2.668, -4.404], [-5.034, 6.23, -4.405], [-3.777, 5.336, -4.408], [-7.552, 2.67, -4.407], [-3.778, 1.78, -4.405], [0.0, 0.0, -3.147], [-1.259, 4.451, -3.147], [0.0, 3.561, -3.147], [-1.259, 0.89, -3.147], [-5.036, 0.0, -3.147], [-6.294, 4.451, -3.147], [-5.036, 3.561, -3.147], [-6.294, 0.89, -3.147], [-2.518, 0.0, -3.147], [-3.777, 4.451, -3.147], [-2.518, 3.561, -3.147], [-3.777, 0.89, -3.147], [-6.294, 1.78, -1.888], [0.0, 6.231, -1.888], [-6.294, 5.341, -1.888], [0.0, 2.67, -1.888], [-3.777, 1.78, -1.888], [-5.036, 6.231, -1.888], [-3.777, 5.341, -1.888], [-5.036, 2.67, -1.888], [-1.259, 1.78, -1.888], [-2.518, 6.231, -1.888], [-1.259, 5.341, -1.888], [-2.518, 2.67, -1.888], [-5.036, 3.561, -0.629], [-6.294, 0.89, -0.629], [-5.036, 0.0, -0.629], [-6.294, 4.451, -0.629], [-2.518, 3.561, -0.629], [-3.777, 0.89, -0.629], [-2.518, 0.0, -0.629], [-3.777, 4.451, -0.629], [0.0, 3.561, -0.629], [-1.259, 0.89, -0.629], [0.0, 0.0, -0.629], [-1.259, 4.451, -0.629], [-3.777, 5.341, 0.629], [-5.036, 2.67, 0.629], [-3.777, 1.78, 0.629], [-5.036, 6.231, 0.629], [-1.259, 5.341, 0.629], [-2.518, 2.67, 0.629], [-1.259, 1.78, 0.629], [-2.518, 6.231, 0.629], [-6.294, 5.341, 0.629], [-7.553, 2.67, 0.629], [-6.294, 1.78, 0.629], [-7.553, 6.231, 0.629], [-2.518, 0.0, 1.888], [-3.777, 4.451, 1.888], [-2.518, 3.561, 1.888], [-3.777, 0.89, 1.888], [0.0, 0.0, 1.888], [-1.259, 4.451, 1.888], [0.0, 3.561, 1.888], [-1.259, 0.89, 1.888], [-5.036, 0.0, 1.888], [-6.294, 4.451, 1.888], [-5.036, 3.561, 1.888], [-6.294, 0.89, 1.888], [-1.259, 1.78, 3.147], [-2.518, 6.231, 3.147], [-1.259, 5.341, 3.147], [-2.518, 2.67, 3.147], [-6.294, 1.78, 3.147], [-7.553, 6.231, 3.147], [-6.294, 5.341, 3.147], [-7.553, 2.67, 3.147], [-3.777, 1.78, 3.147], [-5.036, 6.231, 3.147], [-3.777, 5.341, 3.147], [-5.036, 2.67, 3.147], [-1.259, 0.888, 4.4], [-2.516, 3.56, 4.404], [-2.519, -0.002, 4.407], [-1.261, 4.457, 4.405], [-7.556, 3.565, 4.402], [-5.035, 3.558, 4.408], [-3.778, 4.449, 4.403], [-6.289, 4.451, 4.406], [-7.552, 7.123, 4.404], [-6.296, 0.89, 4.412], [-3.775, 0.888, 4.41], [-5.036, 0.006, 4.414], [-1.259, 1.77, 5.652], [-2.515, 2.662, 5.657], [-1.258, 5.355, 5.662], [-0.001, 2.672, 5.657], [-2.528, 6.227, 5.666], [-3.783, 5.335, 5.662], [-6.3, 1.784, 5.674], [-7.543, 6.233, 5.664], [-6.287, 5.348, 5.667], [-5.04, 2.659, 5.674], [-3.774, 1.778, 5.674], [-5.033, 6.241, 5.678], [-0.007, 3.597, 6.904], [-1.254, 0.843, 6.907], [-1.256, 4.464, 6.906], [-2.497, 3.569, 6.91], [-3.784, 4.398, 6.909], [-6.297, 4.436, 6.925], [-5.047, 3.541, 6.931], [-7.55, 7.108, 6.94], [-2.521, 7.099, 6.939], [-3.763, 0.918, 6.964], [-6.31, 0.916, 6.976], [-5.038, 0.08, 6.99], [-5.038, 6.143, 8.064], [-1.221, 1.793, 8.076], [-3.835, 5.32, 8.086], [-0.041, 2.682, 8.106], [-6.263, 5.386, 8.13], [-2.441, 2.67, 8.132], [-2.557, 6.11, 8.18], [-1.262, 5.297, 8.208], [-0.01, 6.206, 8.219], [-6.348, 1.871, 8.219], [-3.726, 1.878, 8.23], [-5.036, 2.705, 8.274], [-1.194, 3.602, 9.649], [-4.996, 4.517, 9.656], [-0.187, 0.82, 9.686], [-2.988, 0.413, 9.749], [-0.308, 5.748, 11.026], [-5.346, 0.041, 11.167], [-4.437, 2.53, 11.235], [-7.428, 2.035, 11.967], [-3.594, 5.414, 12.007], [-2.364, 1.003, 12.187], [-6.148, 4.397, 12.364], [-5.125, 1.914, 13.715], [-1.378, 5.493, 13.572], [-6.269, 6.651, 13.718], [-2.466, 3.083, 13.784], [-3.158, 0.109, 14.628], [-6.956, 3.645, 14.715], [-0.609, 1.145, 14.708], [-4.373, 4.712, 14.74], [-5.48, 0.105, 16.213], [-1.691, 3.674, 16.251], [-0.59, 6.104, 16.299], [-4.366, 2.536, 16.326], [-7.462, 1.889, 17.235], [-3.686, 5.484, 17.223], [-6.232, 4.445, 17.276], [-2.457, 0.884, 17.264], [-5.163, 1.926, 18.79], [-1.386, 5.504, 18.778], [-6.275, 6.609, 18.9], [-2.491, 3.05, 18.886], [-3.166, 0.147, 19.751], [-6.948, 3.697, 19.756], [-0.583, 1.169, 19.863], [-4.376, 4.736, 19.822]]}}], "notes_on_the_results": {"notes": ["the search could add or remove atoms at the chemical potentials given, as if from a reservoir, and the interface energy includes what that gained; had the two crystals been their only source, with pure elements left over, the same cells would give 4.54 J/m², or less if those elements reacted in turn"]}, "run_times": ["structure search with the learned potential PET-MAD, 4 runs (136 to 229 atoms): 723 to 1,458 s each on 16 vCPUs (AMD EPYC, Intel Xeon).", "r²SCAN relaxation in our DFT code, 3 runs (136 to 229 atoms): 232 to 758 s each on 16 vCPUs (AMD EPYC, Intel Xeon).", "r²SCAN single point in our DFT code (136 atoms): 196 s on 16 vCPUs (AMD EPYC).", "r²SCAN single point in our DFT code, 2 runs (207 to 229 atoms): 175 to 392 s each on 16 vCPUs (AMD EPYC)."]}